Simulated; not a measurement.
{"step": "CH3C(C)NH2* → CH3C(C)NH* + H*", "face": "Pt(111)", "about": "Part of a network of reactions for the thermal atomic layer deposition of Pt on itself. The slab was cut from the crystal at rev-vdW-DF2's lattice (a = 3.954 Å), and is 6.8 Å thick, with its lowest 50% of atoms held. In rev-vdW-DF2's tests of this slab with Cl, CO and an adatom, a finer k-mesh than the energies' moved an energy of adsorption by up to 0.02 eV (1.5%), a wider cell (where the site was the same) by 0.03 eV (1.7%), and more held layers by 0.04 eV (2.7%), where the percentages are of those energies' mean size.", "method": "Plane-wave PAW DFT in our DFT code. rev-vdW-DF2 made the structures and vibrations, from starts that learned potentials proposed, and r²SCAN+rVV10, optB88-vdW and RPBE are single points on those structures. optB88-vdW is close kin to rev-vdW-DF2, so their agreement shows little, and RPBE has no dispersion, so it binds large fragments too weakly. A star marks what is adsorbed. Each fragment is alone in its cell on a clean face, where a film that grows is crowded and rough. Energies are electronic, with no zero-point energy unless they say so. The slab is Pt76, with its lowest 38 atoms held, in a cell of 1.29 nm² by 25 Å, with a dipole correction. Its k-mesh is 2×2 shifted for structures and 3×3 shifted for energies, which are extrapolated from a Gaussian smearing of 0.2 eV. Each energy had a search for lower electronic states. rev-vdW-DF2's also tested for a magnet, and the other methods have spin only where it found one. Wavenumbers are with the slab held still, so by the reduced mass the stretch of a bond to one of its atoms is too low, by up to about half where that atom is much the lighter. Reactants and products are each at their lowest found, and apart, from runs that aren't among those timed here. Atoms count as bonded within 1.22 times the sum of their covalent radii plus 0.1 Å, and hollows of different stacking aren't told apart.", "search": "The learned potential PET-MAD began 18 scans and 40 guesses with the bonds half made, and refined the lowest, which it also tried at 24 other places. Another learned potential climbed from 32 copies of the lowest tops. DFT tried 4 of the lowest paths, and a lower one may exist. Moves between sites and conformers are taken to be faster than the step. One calculator jumped between all these structures, which is the likely cause of any warning on its trajectory's energy.", "known_errors": ["Against 15 barriers of small molecules on Ru, Rh, Ir and NiAl, derived from measurements (three are those of functionals that match molecular beams, one of them RPBE), the mean absolute error was 0.41 eV (46% of the mean size) in rev-vdW-DF2, 0.50 (55%) in r²SCAN+rVV10, 0.35 (39%) in optB88-vdW and 0.16 (18%) in RPBE. On average rev-vdW-DF2 put the 7 from the gas 0.56 eV (77%) too low, the 5 splittings on the surface 0.29 eV (31%) too low and the 3 recombinations 0.28 eV (22%) too high. In rev-vdW-DF2, 29 differences between them of over 0.2 eV (0.87 on average) were 58% off, and 86% had the right sign. So rev-vdW-DF2 missed our pass mark (0.2 eV and 25%, with differences under 50% off and 85% right in sign). RPBE met it. Trends between faces are barely tested. No measured case had a halogen, a precursor or a large ligand, or was on Mo or a silicide.", "A random 162 steps were searched again on PET-MAD alone, about three times as hard and from another seed. In rev-vdW-DF2 its top was over 0.1 eV lower (about 14% of a typical barrier) in 24, and that much higher in 11. Only 10 of the lower ones were converged saddles that lead to the products, and those were at most 0.5 eV lower.", "As a test of the program alone, VASP made r²SCAN+rVV10 single points on the same structures for 1099 steps of smaller fragments without spin. Its barriers differed from our DFT code's by a mean 0.004 eV (0.6% of their mean size), and by at most 0.03."], "outcome": "The top is a saddle that was converged on DFT's forces, with a negative curvature along its mode. DFT relaxations from its two sides gave the structures before and after it. Those could stop at 0.05 eV/Å, so either may be a shelf and no true minimum.", "top_above_the_reactants_eV": {"rev-vdW-DF2": 1.07, "r²SCAN+rVV10": 1.08, "optB88-vdW": 1.06, "RPBE": 0.98, "range": "0.10 eV, 10% of their mean size (0.02 eV without RPBE)"}, "reaction_energy_eV": {"rev-vdW-DF2": 0.56, "r²SCAN+rVV10": 0.46, "optB88-vdW": 0.62, "RPBE": 0.7, "range": "0.24 eV, 41% of their mean size (0.16 eV without RPBE)", "signs": "agree"}, "rates": {"about": "By transition-state theory, at kT/h over the highest in free energy of the top and the two sides, with no tunnelling, diffusion or count of equivalent paths. Where two fragments meet, a constant is per site, and is to be multiplied by both coverages. The adsorbate's atoms vibrate harmonically on a rigid slab, with imaginary modes and those under 50 cm⁻¹ raised to that, which understates the entropy of what is loosely bound.", "°C": [200, 300, 400], "forward": {"rev-vdW-DF2_zero_point_change_to_the_top_eV": -0.19, "rev-vdW-DF2_prefactor_over_the_top_at_300_°C_per_s": "1.1e+13", "log10_rate_constant_per_s": {"rev-vdW-DF2": [3.6, 5.3, 6.5], "r²SCAN+rVV10": [3.4, 5.2, 6.4], "optB88-vdW": [3.7, 5.4, 6.6], "RPBE": [4.5, 6.1, 7.2], "range": [1.1, 0.9, 0.8], "range_without_RPBE": [0.3, 0.2, 0.2]}}, "backward": {"rev-vdW-DF2_zero_point_change_to_the_top_eV": -0.02, "rev-vdW-DF2_prefactor_over_the_top_at_300_°C_per_s": "4.9e+13", "log10_rate_constant_per_s": {"rev-vdW-DF2": [8.3, 9.3, 10.0], "r²SCAN+rVV10": [7.2, 8.4, 9.2], "optB88-vdW": [9.2, 10.0, 10.6], "RPBE": [10.9, 11.4, 11.8], "range": [3.7, 3.0, 2.6], "range_without_RPBE": [2.0, 1.6, 1.4]}}}, "in_rev-vdW-DF2": {"apart": {"CH3C(C)NH2*": "C to 3 Pt", "CH3C(C)NH*": "C to 3 Pt; N to 1 Pt", "H*": "H to 3 Pt"}, "along_the_path": {"before": {"eV_against_the_top_on_the_structures_mesh": -1.08, "parting_N7–H8_Å": 1.02, "bonded": "C to 3 Pt"}, "top": {"eV_against_the_top_on_the_structures_mesh": 0.0, "parting_N7–H8_Å": 2.44, "bonded": "C to 3 Pt; H to 1 Pt"}, "after": {"eV_against_the_top_on_the_structures_mesh": -0.09, "parting_N7–H8_Å": 2.89, "bonded": "C to 3 Pt; H to 2 Pt"}}, "at_the_top": {"bonds_to_the_slab_Å": {"C1–Pt(s)": [2.0, 2.01, 2.03], "H8–Pt(s)": [1.62]}, "own_bonds_Å": {"C1–C2": 1.49, "C2–C3": 1.51, "C3–H4": 1.1, "C3–H5": 1.1, "C3–H6": 1.1, "C2–N7": 1.28, "N7–H9": 1.03}, "bader_charge_e": -0.07, "bader_charges_e": {"C1": -0.23, "C2": 0.69, "C3": 0.01, "H4": 0.04, "H5": 0.04, "H6": 0.01, "N7": -1.04, "H8": 0.07, "H9": 0.34}, "work_function_eV": {"clean": 5.95, "with_it": 5.33}, "d_band_centre_of_the_bonded_atoms_when_clean_eV": -2.18, "largest_move_of_a_slab_atom_Å": 0.18, "wavenumbers_cm-1": "461i 56 72 89 137 241 284 377 411 512 577 626 810 895 967 1025 1066 1298 1344 1406 1415 1586 1869 2932 2989 3029 3328", "structure_Å": "C1 0.00 0.00 1.26; C2 0.10 0.01 2.74; C3 0.38 1.35 3.38; H4 -0.40 2.07 3.11; H5 1.33 1.76 3.01; H6 0.43 1.25 4.47; N7 -0.04 -1.11 3.34; H8 -0.49 -2.55 1.42; H9 0.07 -1.00 4.36; Pt(s) -0.69 -1.56 0.16; Pt(s) -1.01 1.31 0.13; Pt(s) 1.64 0.17 0.12"}}, "run_times": ["a search for a fragment's poses with the learned potential PET-MAD (85 atoms): 665 s on 16 vCPUs (AMD EPYC).", "a search for a step's saddles with the learned potential PET-MAD (85 atoms): 1,355 s on 16 vCPUs (AMD EPYC).", "rev-vdW-DF2 search for a saddle and its ends in our DFT code, with the learned potential PET-MAD choosing the steps, 2 runs (85 atoms): 367 to 3,333 s each on 16 vCPUs (AMD EPYC, Intel Xeon).", "rev-vdW-DF2 relaxation of a slab in our DFT code (76 atoms): 85 s on 16 vCPUs (Intel Xeon).", "rev-vdW-DF2 single point on a slab in our DFT code, with a search for lower electronic states, 3 runs (76 to 85 atoms): 26 to 1,023 s each on 16 vCPUs (AMD EPYC, Intel Xeon).", "r²SCAN+rVV10 single point on a slab in our DFT code, with a search for lower electronic states, 2 runs (76 to 85 atoms): 201 to 408 s each on 16 vCPUs (AMD EPYC, Intel Xeon).", "optB88-vdW single point on a slab in our DFT code, with a search for lower electronic states, 2 runs (76 to 85 atoms): 106 to 169 s each on 16 vCPUs (AMD EPYC, Intel Xeon).", "RPBE single point on a slab in our DFT code, with a search for lower electronic states, 2 runs (76 to 85 atoms): 88 to 196 s each on 16 vCPUs (Intel Xeon).", "searches for saddles and their ends with a learned potential, and not DFT (85 atoms): 21 s on one shared H100.", "rev-vdW-DF2 force constants of an adsorbate by finite differences in our DFT code, 2 runs (85 atoms): 562 to 1,596 s each on 16 vCPUs (AMD EPYC, Intel Xeon)."]}